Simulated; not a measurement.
{"step": "CFO* → CF* + O*", "face": "Co(0001)", "about": "Part of a network of reactions for the thermal atomic layer deposition of Co on itself. The slab was cut from the crystal at rev-vdW-DF2's lattice (a = 2.478, c = 4.003 Å), and is 6.0 Å thick, with its lowest 50% of atoms held. It's a magnet in rev-vdW-DF2, with up to 1.7 μB on an atom, and the learned potentials that proposed its structures take no spin. In rev-vdW-DF2's tests of this slab with Cl, CO and an adatom, a finer k-mesh than the energies' moved an energy of adsorption by up to 0.02 eV (1.2%), a wider cell (where the site was the same) by 0.01 eV (0.7%), and more held layers by 0.02 eV (0.9%), where the percentages are of those energies' mean size. r²SCAN+rVV10 makes the clean slab a stronger magnet than rev-vdW-DF2 does (1.80 μB an atom against 1.67), and can stand apart on it: counted from CH₄ and H₂, it puts a C atom 0.67 eV higher, against at most 0.13 on the pure metals without spin.", "method": "Plane-wave PAW DFT in our DFT code. rev-vdW-DF2 made the structures and vibrations, from starts that learned potentials proposed, and r²SCAN+rVV10, optB88-vdW and RPBE are single points on those structures. optB88-vdW is close kin to rev-vdW-DF2, so their agreement shows little, and RPBE has no dispersion, so it binds large fragments too weakly. A star marks what is adsorbed. Each fragment is alone in its cell on a clean face, where a film that grows is crowded and rough. Energies are electronic, with no zero-point energy unless they say so. The slab is Co64, with its lowest 32 atoms held, in a cell of 0.85 nm² by 22.5 Å, with a dipole correction. Its k-mesh is 2×2 shifted for structures and 3×3 shifted for energies, which are extrapolated from a Gaussian smearing of 0.2 eV. Each energy had a search for lower electronic states. rev-vdW-DF2's also tested for a magnet, and the other methods have spin only where it found one. Wavenumbers are with the slab held still, so by the reduced mass the stretch of a bond to one of its atoms is too low, by up to about half where that atom is much the lighter. Reactants and products are each at their lowest found, and apart, from runs that aren't among those timed here. Atoms count as bonded within 1.22 times the sum of their covalent radii plus 0.1 Å, and hollows of different stacking aren't told apart.", "search": "The learned potential PET-MAD began 18 scans and 40 guesses with the bonds half made, and refined the lowest, which it also tried at 24 other places. Another learned potential climbed from 32 copies of the lowest tops. DFT tried 4 of the lowest paths, and a lower one may exist. Moves between sites and conformers are taken to be faster than the step. One calculator jumped between all these structures, which is the likely cause of any warning on its trajectory's energy.", "known_errors": ["Against 15 barriers of small molecules on Ru, Rh, Ir and NiAl, derived from measurements (three are those of functionals that match molecular beams, one of them RPBE), the mean absolute error was 0.41 eV (46% of the mean size) in rev-vdW-DF2, 0.50 (55%) in r²SCAN+rVV10, 0.35 (39%) in optB88-vdW and 0.16 (18%) in RPBE. On average rev-vdW-DF2 put the 7 from the gas 0.56 eV (77%) too low, the 5 splittings on the surface 0.29 eV (31%) too low and the 3 recombinations 0.28 eV (22%) too high. In rev-vdW-DF2, 29 differences between them of over 0.2 eV (0.87 on average) were 58% off, and 86% had the right sign. So rev-vdW-DF2 missed our pass mark (0.2 eV and 25%, with differences under 50% off and 85% right in sign). RPBE met it. Trends between faces are barely tested. No measured case had a halogen, a precursor or a large ligand, or was on Mo or a silicide.", "A random 162 steps were searched again on PET-MAD alone, about three times as hard and from another seed. In rev-vdW-DF2 its top was over 0.1 eV lower (about 14% of a typical barrier) in 24, and that much higher in 11. Only 10 of the lower ones were converged saddles that lead to the products, and those were at most 0.5 eV lower.", "As a test of the program alone, VASP made r²SCAN+rVV10 single points on the same structures for 1099 steps of smaller fragments without spin. Its barriers differed from our DFT code's by a mean 0.004 eV (0.6% of their mean size), and by at most 0.03."], "outcome": "The top is a saddle that was converged on DFT's forces, with a negative curvature along its mode. DFT relaxations from its two sides gave the structures before and after it. Those could stop at 0.05 eV/Å, so either may be a shelf and no true minimum.", "top_above_the_reactants_eV": {"rev-vdW-DF2": 0.9, "r²SCAN+rVV10": 0.87, "optB88-vdW": 0.96, "RPBE": 1.16, "range": "0.29 eV, 30% of their mean size (0.09 eV without RPBE)"}, "reaction_energy_eV": {"rev-vdW-DF2": -0.6, "r²SCAN+rVV10": -0.31, "optB88-vdW": -0.57, "RPBE": -0.32, "range": "0.29 eV, 64% of their mean size (0.29 eV without RPBE)", "signs": "agree"}, "rates": {"about": "By transition-state theory, at kT/h over the highest in free energy of the top and the two sides, with no tunnelling, diffusion or count of equivalent paths. Where two fragments meet, a constant is per site, and is to be multiplied by both coverages. The adsorbate's atoms vibrate harmonically on a rigid slab, with imaginary modes and those under 50 cm⁻¹ raised to that, which understates the entropy of what is loosely bound.", "°C": [200, 300, 400], "forward": {"rev-vdW-DF2_zero_point_change_to_the_top_eV": -0.06, "rev-vdW-DF2_prefactor_over_the_top_at_300_°C_per_s": "1.5e+12", "log10_rate_constant_per_s": {"rev-vdW-DF2": [3.1, 4.7, 5.9], "r²SCAN+rVV10": [3.4, 5.0, 6.1], "optB88-vdW": [2.5, 4.3, 5.5], "RPBE": [0.4, 2.5, 4.0], "range": [3.0, 2.5, 2.1], "range_without_RPBE": [0.9, 0.7, 0.6]}}, "backward": {"rev-vdW-DF2_zero_point_change_to_the_top_eV": -0.03, "rev-vdW-DF2_prefactor_over_the_top_at_300_°C_per_s": "1.1e+13", "log10_rate_constant_per_s": {"rev-vdW-DF2": [-2.8, 0.0, 2.0], "r²SCAN+rVV10": [0.6, 2.8, 4.4], "optB88-vdW": [-3.0, -0.1, 1.9], "RPBE": [-2.4, 0.3, 2.2], "range": [3.6, 2.9, 2.5], "range_without_RPBE": [3.6, 2.9, 2.5]}}}, "in_rev-vdW-DF2": {"apart": {"CFO*": "O to 1 Co; C to 1 Co", "CF*": "C to 3 Co", "O*": "O to 3 Co"}, "along_the_path": {"before": {"eV_against_the_top_on_the_structures_mesh": -0.89, "parting_O1–C2_Å": 1.25, "bonded": "O to 1 Co; C to 1 Co"}, "top": {"eV_against_the_top_on_the_structures_mesh": 0.0, "parting_O1–C2_Å": 1.77, "bonded": "O to 3 Co; C to 2 Co"}, "after": {"eV_against_the_top_on_the_structures_mesh": -1.34, "parting_O1–C2_Å": 2.77, "bonded": "O to 3 Co; C to 3 Co"}}, "at_the_top": {"bonds_to_the_slab_Å": {"O1–Co(s)": [1.91, 1.98, 1.99], "C2–Co(s)": [1.82, 1.86]}, "own_bonds_Å": {"O1–C2": 1.77, "C2–F3": 1.31}, "bader_charge_e": -1.04, "bader_charges_e": {"O1": -0.87, "C2": 0.46, "F3": -0.63}, "work_function_eV": {"clean": 5.21, "with_it": 5.33}, "d_band_centre_of_the_bonded_atoms_when_clean_eV": -1.39, "moment_of_the_cell_μB": {"clean": 106.89, "with_it": 105.61}, "largest_move_of_a_slab_atom_Å": 0.14, "wavenumbers_cm-1": "512i 96 174 290 315 392 452 532 1179", "structure_Å": "O1 0.00 0.00 1.33; C2 0.66 -1.64 1.39; F3 0.88 -1.78 2.67; Co(s) -1.27 -0.63 0.05; Co(s) 0.05 1.56 0.08; Co(s) 1.41 -0.56 0.06; Co(s) 0.03 -2.75 0.08"}}, "run_times": ["a search for a fragment's poses with the learned potential PET-MAD (67 atoms): 792 s on 16 vCPUs (Intel Xeon).", "a search for a step's saddles with the learned potential PET-MAD (67 atoms): 734 s on 16 vCPUs (AMD EPYC).", "rev-vdW-DF2 search for a saddle and its ends in our DFT code, with the learned potential PET-MAD choosing the steps, 2 runs (67 atoms): 735 to 1,985 s each on 16 vCPUs (AMD EPYC, Intel Xeon).", "rev-vdW-DF2 relaxation of a slab in our DFT code (64 atoms): 82 s on 16 vCPUs (Intel Xeon).", "rev-vdW-DF2 single point on a slab in our DFT code, with a search for lower electronic states, 3 runs (64 to 67 atoms): 138 to 294 s each on 16 vCPUs (AMD EPYC, Intel Xeon).", "r²SCAN+rVV10 single point on a slab in our DFT code, with a search for lower electronic states, 2 runs (64 to 67 atoms): 241 to 507 s each on 16 vCPUs (AMD EPYC, Intel Xeon).", "optB88-vdW single point on a slab in our DFT code, with a search for lower electronic states, 2 runs (64 to 67 atoms): 277 to 304 s each on 16 vCPUs (Intel Xeon).", "RPBE single point on a slab in our DFT code, with a search for lower electronic states, 2 runs (64 to 67 atoms): 124 to 192 s each on 16 vCPUs (AMD EPYC, Intel Xeon).", "searches for saddles and their ends with a learned potential, and not DFT (67 atoms): 16 s on one shared H100.", "rev-vdW-DF2 force constants of an adsorbate by finite differences in our DFT code (67 atoms): 1,172 s on 16 vCPUs (Intel Xeon)."]}